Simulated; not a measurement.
{"property": "XPS core-level shifts at a defect", "host": "zinc-blende CdTe", "formula": "CdTe", "space_group": "F-43m", "defect": "Na on a site of Cd next to a vacancy of Cd", "symbol": "Na_Cd–v_Cd(-1)", "charge": -1, "series": ["Core-level shifts of Na in zinc-blende CdTe", "Core-level shifts of the host's atoms around a guest on a site of Cd next to a vacancy of Cd in zinc-blende CdTe"], "method": "Every value is calculated by DFT, and not measured, in the plane-wave PAW program VASP 6.6.1. The cell has 216 sites, on a lattice from r²SCAN in our DFT code, with one mean-value k-point, a cutoff of 320 eV, a finer grid for the density than usual and the PAW files Cd, Na_pv and Te_GW. The start is the lowest state of this charge in an earlier search of many sites, shapes and spins, in r²SCAN and HSE06. Its relaxation is in the meta-GGA r²SCAN, as a closed shell. That state's bonds, charges and core levels are used to choose at most three atoms, within 5.5 Å of the defect. On that structure, r²SCAN, the screened hybrid HSE06 and the GGA PBEsol give each one's binding energy as the difference of two total energies (ΔSCF), without and with a whole core hole. Its electron leaves the cell, the valence electrons relax, and the atoms and the other core electrons are held. The hole has no spin, and there is no spin–orbit coupling. Such an energy holds a constant of the PAW file, so only its shift is given, from a reference in the same supercell. Our own code aligns each cell with the perfect one by its far atoms' core levels, and takes out the potential of a charged defect's images, as Kumagai and Oba's point charges (Phys. Rev. B 89, 195205) in the crystal's calculated static permittivity. Bader charges are from critic2, with the smooth valence density summed in the whole density's basins, so they can differ from all-electron ones. The warm-ups start from neutral atoms' density, which in a charged cell draws a harmless warning from VASP's mixer (BRMIX).", "definitions": "A positive shift is to a higher binding energy. It's that between two peaks of one sample, with one Fermi level, in the limit of few defects. A defect that moves the Fermi level also moves all the peaks together, which isn't counted. A charged defect's own potential is counted, with no screening by free carriers or by a nearby defect of the other sign. The initial-state part is from the Kohn–Sham core level in the ground state, and the screening part is the rest, which is negative where the electrons screen the hole better than at the reference. The final state is the one that an SCF with a closed shell reached, and there are no satellites, widths or intensities. Few atoms lie beside a dilute defect, so a shift doesn't show that its peak could be seen. A small v is a vacancy.", "lab_check": "This method missed its lab check, whose mark was a mean miss of 25%. On 36 shifts of a host's atom with one or two known bonds changed, r²SCAN's mean miss was 0.63 eV, or 56% of the measured shifts' mean size (59% in HSE06 and 52% in PBEsol). Of the 34 that were measured at 0.3 eV or more, it gave 33 the right sign and 1 almost no shift, but it gave the smaller shift of Si–H in silicon the wrong sign. All are lines of O, C, Si, Ge or As, so no metal's line was checked, and none was measured at a lone defect in a bulk crystal. They are of the same bond at a surface, at an interface or in a film, where its strain, screening and charge differ. Our shift was too large in 13 of the 14 where our defect was charged (mostly O–H), and too small in 15 of the 22 where it was neutral. On 6 shifts between two forms of a guest, mostly in heavily doped or implanted samples, r²SCAN's mean miss was 2.55 eV (89%), with every sign right. Most of that miss is from two shifts in SiO₂ between forms of opposite charge, which it made about 2.5 times too large.", "known_error": "In our tests in r²SCAN, a cell about twice as large moved 35 shifts at 16 charged defects by a mean 0.02 eV (1.5% of their mean size) and at most 0.08, and 12 shifts at 6 neutral ones by a mean 0.04 eV (6%) and at most 0.15, at a deep defect in silicon. A cutoff of 600 eV with harder PAW files for the light elements moved 20 shifts by a mean 0.01 eV (0.7%). Like atoms' core levels in the perfect cells differ by up to 0.04 eV, and mostly by under 0.01, so a shift of under 0.1 eV means little. Searching 61 defects again, with three times the random moves, found a lower state at 7 of their 183 stable charges (4%).", "lines": [{"line": "Na 1s", "atom": "Na1", "which": "the defect's own Na", "neighbours_in_r²SCAN": "6 Te at 3.08 to 3.84 Å and 2 Cd at 3.42 Å", "Bader_charge_in_r²SCAN_e": 0.85, "against": "the line of Na_Cd(-1) in the same crystal", "shift_eV": {"r²SCAN": 0.96, "HSE06": 0.95, "PBEsol": 0.84}, "agreement_between_methods": "The three methods agree on the sign. They span 0.12 eV, or 13% of their mean size.", "parts_in_r²SCAN_eV": {"initial_state": 0.79, "screening": 0.17}, "alignment_and_images_included_in_r²SCAN_eV": -0.03, "reference_sites_in_r²SCAN": [{"neighbours": "4 Te at 2.95 to 2.96 Å", "Bader_charge_e": 0.81}]}, {"line": "Te 3d", "atom": "Te3", "which": "the Te whose bonds the defect changes most, or one of several such, which is on or near a site of its own, 2.4 Å from the nearest part of the defect", "neighbours_in_r²SCAN": "1 Te at 2.79 Å, 2 Cd at 2.91 Å and 1 Na at 3.08 Å", "Bader_charge_in_r²SCAN_e": -0.39, "against": "the line of Te in the perfect crystal", "note": "With the hole the lowest empty level lies only 0.15 eV in r²SCAN and 0.11 eV in PBEsol above the highest filled one, at this k-point. So some charge may have fallen towards that hole, or another final state may lie close by, and this shift is less sure.", "shift_eV": {"r²SCAN": 0.32, "HSE06": 0.37, "PBEsol": 0.23}, "agreement_between_methods": "The three methods agree on the sign. They span 0.14 eV, or 46% of their mean size.", "parts_in_r²SCAN_eV": {"initial_state": 0.32, "screening": 0.0}, "alignment_and_images_included_in_r²SCAN_eV": -0.22, "reference_sites_in_r²SCAN": [{"neighbours": "4 Cd at 2.84 Å", "Bader_charge_e": -0.61}]}, {"line": "Cd 3d", "atom": "Cd17", "which": "the Cd whose bonds the defect changes most, or one of several such, which is on or near a site of its own, 5.1 Å from the nearest part of the defect", "neighbours_in_r²SCAN": "3 Te at 2.76 to 2.78 Å", "Bader_charge_in_r²SCAN_e": 0.57, "against": "the line of Cd in the perfect crystal", "shift_eV": {"r²SCAN": 0.36, "HSE06": 0.39, "PBEsol": 0.31}, "agreement_between_methods": "The three methods agree on the sign. They span 0.08 eV, or 23% of their mean size.", "parts_in_r²SCAN_eV": {"initial_state": 0.29, "screening": 0.07}, "alignment_and_images_included_in_r²SCAN_eV": -0.2, "reference_sites_in_r²SCAN": [{"neighbours": "4 Te at 2.84 Å", "Bader_charge_e": 0.61}]}], "structure_in_r²SCAN": {"shape": "One Na lies between the sites, with 6 Te at 3.08 to 3.84 Å and 2 Cd at 3.42 Å. A 4-fold site of Cd is empty, 2.47 Å from the Na. A 4-fold site of Cd is empty, 2.57 Å from the Na. The two empty sites are 4.64 Å apart. Of the host's other atoms, these have drawn together: Te–Te from 4.64 to 2.79 Å. Of the host's other atoms, these have drawn apart: Cd–Te from 2.84 to 4.31 Å.", "largest_force_eV_per_Å": 0.03, "triplet_above_the_closed_shell_at_this_structure_and_k_point_eV": 1.51, "nearest_and_most_shifted_atoms": {"columns": "atom, x, y and z (Å from the defect's middle), Bader charge (e), and initial-state shift (eV; Cd 3d, Na 1s and Te 3d) from its own site in the perfect crystal, or for one of the defect's own atoms from its reference", "rows": ["Na1 0.661 -0.024 0.024 +0.85 +0.79", "Te2 -2.052 2.620 -2.619 -0.29 +0.41", "Te3 -2.270 0.652 -0.652 -0.39 +0.32", "Te4 -1.787 -3.054 3.054 -0.56 -0.70", "Te5 1.254 -0.008 3.134 -0.68 -0.74", "Te6 1.254 -3.135 0.007 -0.68 -0.74", "Te7 1.274 3.154 -0.035 -0.66 -0.70", "Te8 1.274 0.035 -3.154 -0.66 -0.70", "Cd9 2.976 1.780 1.774 +0.56 -0.44", "Cd10 2.976 -1.774 -1.780 +0.56 -0.44", "Te11 4.502 0.008 -0.008 -0.65 -0.37", "Cd12 -0.427 -4.780 4.780 +0.60 -0.38", "Cd13 -3.486 -1.727 4.807 +0.59 -0.37", "Cd14 -3.486 -4.807 1.728 +0.59 -0.37", "Cd15 2.870 -4.810 1.556 +0.61 -0.36", "Cd16 2.870 -1.556 4.811 +0.61 -0.36", "Cd17 0.093 5.265 -5.265 +0.57 +0.29"]}, "references": {"Na_Cd(-1)": "One Na lies on a 4-fold site of Cd, with 4 Te at 2.95 to 2.96 Å."}, "primitive_cell_Å": ["3.2787 -3.2787 0.0000", "-3.2787 0.0000 -3.2787", "3.2787 3.2787 0.0000"], "supercell_matrix": [[-3, -6, -3], [-3, 0, 3], [-3, 0, -3]], "nearest_image_Å": 19.7}, "run_times": ["r²SCAN relaxation in VASP, with core levels and a triplet's single point, 2 runs (215 to 216 atoms): 2,623 to 4,676 s each on 16 vCPUs (Intel Xeon).", "r²SCAN relaxation of the perfect cell in VASP, with core levels (216 atoms): 1,963 s on 16 vCPUs (AMD EPYC).", "r²SCAN single point in VASP, and its Bader charges in critic2, 3 runs (215 to 216 atoms): 1,507 to 2,287 s each on 16 vCPUs (AMD EPYC, Intel Xeon).", "r²SCAN single points without a core hole and with each, in VASP, from a semilocal warm-up, 4 runs (215 to 216 atoms): 1,756 to 6,771 s each on 16 vCPUs (AMD EPYC, Intel Xeon).", "HSE06 single point without a core hole, in VASP, from a semilocal warm-up, 3 runs (215 to 216 atoms): 5,219 to 8,304 s each on 16 vCPUs (AMD EPYC, Intel Xeon).", "HSE06 single point with a core hole, in VASP, from a semilocal warm-up, 6 runs (215 to 216 atoms): 5,196 to 10,576 s each on 16 vCPUs (AMD EPYC, Intel Xeon).", "PBEsol single points without a core hole and with each, in VASP, from a semilocal warm-up, 4 runs (215 to 216 atoms): 1,338 to 2,266 s each on 16 vCPUs (AMD EPYC, Intel Xeon).", "PBEsol single point without a core hole, in VASP, from a semilocal warm-up (216 atoms): 635 s on 16 vCPUs (Intel Xeon)."]}